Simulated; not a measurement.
{"formula": "Y5Rh2In4", "space_group": "Pbam", "property": "Bader charges", "method": {"name": "r²SCAN, with Bader's analysis of the density", "program": "our DFT code", "known_error": "In our tests on over 100 crystals, our DFT code's and VASP's mean charges of an element differed by 0.01 e in the median, and by about 0.3 e at most, in perchlorates, where our DFT code's match a calculation with all the electrons."}, "notes": ["Sites are numbered by element in the order of the structure's list, and are given only where an element's atoms differ by 0.05 e or more.", "A Bader charge is not an oxidation state: in a salt it's usually smaller, and in an alloy it also counts how the atoms share the space.", "Our own script averages the atoms' charges, and gives any maximum of the density on a bond between two like atoms of a non-metal or metalloid to those atoms.", "Electrons between the atoms, as in an electride, count as an atom's unless the density has a maximum there."], "structure": {"cell": {"a": 8.023, "b": 18.176, "c": 3.626}, "sites": [["Y", "2a", 0, 0, 0], ["Y", "4g", 0.1157, 0.4124, 0], ["Y", "4g", 0.245, 0.2211, 0], ["Rh", "4h", 0.0196, 0.3052, 0.5], ["In", "4h", 0.0713, 0.8494, 0.5], ["In", "4h", 0.2082, 0.5691, 0.5]], "relaxed_in": "r²SCAN", "starting_structure": "a calculated one from the Materials Cloud three-dimensional crystals database, as copied in the data set Massive Atomic Diversity"}, "values": {"mean_charges_e": {"Y": 1.53, "Rh": -1.74, "In": -1.04}, "charges_of_unlike_sites_e": {"Y1": 1.41, "Y2": 1.49, "Y3": 1.63, "In1": -0.94, "In2": -1.14}, "mean_basin_volumes_Å3": {"Y": 17.0, "Rh": 26.3, "In": 31.7}}, "ground_state": {"method": "r²SCAN", "program": "our DFT code", "energy_above_hull_meV_per_atom": 0, "magnetic_order": "none"}, "run_times": {"this_property": ["Our DFT code, r²SCAN single point with Bader charges (22 atoms, 180 k-points): 30 s on 16 vCPUs (AMD EPYC)."]}}